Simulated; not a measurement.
{"formula": "Ga3AlP4", "space_group": "I-42m", "property": "point defect", "of": {"defect": "Cr on Ga's site", "site": ["Ga", "2a", 0, 0, 0]}, "method": {"name": "HSE06 supercell at one k-point, with the atoms held where r²SCAN left them after a search in PBEsol, and corrected for its size", "program": "VASP 6.6.1, with our DFT code for the band gap and the permittivities, and pydefect 0.10.1 for the correction", "known_error": "Twelve levels of V to Ni in five semiconductors, none an oxide or halide, lay 0.2 eV too near the valence band on average and up to 0.75."}, "notes": ["Only the nearest neighbours are listed, so longer bonds may be left out.", "The remaining notes are on the crystal's structure and ground state.", "The gap in r²SCAN is typically 20 to 30% too narrow, by our tests."], "caution": "Some of these results are doubtful; see the notes after them.", "values": {"host_band_gap_eV": 2.29, "stable_charges": [1, 0, -1, -2], "transition_levels": [{"charges": "+1/0", "above_valence_band_eV": 0.38, "below_conduction_band_eV": 1.91}, {"charges": "0/-1", "above_valence_band_eV": 1.14, "below_conduction_band_eV": 1.15}, {"charges": "-1/-2", "above_valence_band_eV": 2.15, "below_conduction_band_eV": 0.14}]}, "structure": {"cell": {"a": 5.459, "c": 10.918}, "sites": [["Ga", "2a", 0, 0, 0], ["Ga", "4d", 0, 0.5, 0.25], ["Al", "2b", 0, 0, 0.5], ["P", "8i", 0.2503, 0.2503, 0.375]], "relaxed_in": "r²SCAN", "starting_structure": "a calculated one from the Alexandria database"}, "ground_state": {"method": "r²SCAN", "program": "our DFT code", "energy_above_hull_meV_per_atom": 3, "magnetic_order": "none"}, "notes_on_the_results": {"notes": ["Charges from +3 to −3 were calculated, in a supercell of 48 atoms whose images lie 10.2 Å apart. There, at one mean-value k-point, away from Γ, VASP relaxed 39 defect structures with PBEsol, and then, with r²SCAN, the best at each charge that the defect held. A relaxation stops, often at its first step in the second functional, once it is predicted to gain under 4 meV more in the first or 8 meV in the second, and that gain is counted. One that runs out of steps may have up to 50 meV left. The size correction (after Kumagai and Oba) uses a static permittivity of 10.9. Of two sites it is on the one that is lowest at a charge of +3, by 0.02 eV in PBEsol. Its other charges were started only there, and on another site its levels may differ.", "VASP then ran HSE06 on six of the defect's structures and on the perfect cell, with the atoms held. Those are the states that were stable in r²SCAN or might become so, with any other spin that lay lowest in PBEsol but that neither of the two could hold, and the hybrid hasn't tested any other charge. The valence-band top is the perfect cell's highest level, moved by r²SCAN's step from its k-point to the true top, and the gap of 2.3 eV is HSE06's by our DFT code.", "As the Fermi level rises through the gap, the defect's charge goes from +1 to 0, then −1, then −2. (+1/0) lies 0.38 eV above the valence-band top and 1.91 eV below the conduction-band bottom. (0/−1) lies 1.14 eV above the valence-band top and 1.15 eV below the conduction-band bottom. (−1/−2) lies 2.15 eV above the valence-band top and 0.14 eV below the conduction-band bottom.", "Counting from the valence-band top, the study from r²SCAN's energies, in the same gap, has (+1/0) at 0.64 eV; (0/−1) at 1.35 eV; (−1/−2) at 2.09 eV.", "At a charge of +1, with two unpaired electrons and 80% of the atoms' spin on one Cr, it has 4 P at 2.32 Å, where Ga had 4 P at 2.36 Å. At a charge of 0, with three unpaired electrons and 87% of the atoms' spin on one Cr, it has 4 P at 2.35 Å, where Ga had 4 P at 2.36 Å. At a charge of −1, with four unpaired electrons and 91% of the atoms' spin on one Cr, it has 4 P at 2.37 to 2.40 Å, where Ga had 4 P at 2.36 Å. At a charge of −2, with five unpaired electrons and 89% of the atoms' spin on one Cr, it has 4 P at 2.40 Å, where Ga had 4 P at 2.36 Å.", "In HSE06 some of the charge is in a band at a charge of +3 and −3, so those are left out.", "Where Cr has a partly filled d or f shell, its levels are less sure, since its structures and spins come from semilocal functionals, and a hybrid too can misplace such a shell. That near the conduction-band bottom, and at so high a charge, (−1/−2) may not lie in the gap at all, given the error of the correction for the cell's size."]}, "run_times": {"this_property": ["Our DFT code, r²SCAN single point (8 atoms, 75 k-points): 3 s on 4 vCPUs (AMD EPYC 9R45).", "Our DFT code, HSE06 single point with band energies (8 atoms, 75 k-points, bands at 3 k-points): 34 s on 16 vCPUs (AMD EPYC).", "Our DFT code, r²SCAN single point with band energies (8 atoms, 147 k-points, bands at 4 k-points): 13 s on 4 vCPUs (Intel Xeon Platinum 8259CL).", "Our DFT code, r²SCAN DFPT Γ-point phonons, permittivity and Born charges with their ground state (8 atoms, 5×5×5 k-mesh, further k-points of its own for the field's response): 97 s on 4 vCPUs (Intel Xeon Platinum 8259CL).", "pydefect, finite-size charge corrections, 47 runs: 1 to 3 s each on 4 vCPUs (AMD EPYC), summing to 96 s.", "Its runs, timed or not, include those on the perfect crystal, and the semilocal search for the defect's structures."]}}